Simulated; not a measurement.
{"formula": "CsRa2BiO5", "space_group": "Immm", "property": "refractive index and optical absorption", "method": {"name": "r²SCAN by independent particles, moved to HSE06's gap, without excitons, local fields, phonons or spin–orbit coupling", "program": "dft", "known_error": "In our tests on 54 crystals with direct gaps over 1.2 eV, it missed the refractive index measured below the gap by 3% on average, while Abbe numbers were about a quarter too high, and absorption near the edge was often only half the measured."}, "notes": ["If p, d or f levels of Bi form a band edge, spin–orbit coupling mixes them, which can brighten a weak or forbidden transition, though not one that parity forbids, and can shrink the spread between polarisations.", "The onsets share the error of HSE06's gap. In our tests on 150 semiconductors to which it gave 1 to 4 eV, HSE06 missed the measured gap by 0.3 eV on average, and was up to about 1 eV too narrow in ionic ones.", "The remaining notes are on the crystal's structure and ground state.", "Nearly all the compounds of Ra from which the hull is built are copies of like elements' compounds, so a missing competing phase is likelier than usual.", "The gap in r²SCAN is typically 20 to 30% too narrow, by our tests."], "values": {"refractive_index_at_long_wavelengths": 2.03, "electronic_permittivity": 4.11, "refractive_index_at_589_nm": 2.11, "refractive_index_at_589_nm_by_polarisation": {"along a": 2.08, "along b": 2.09, "along c": 2.16}, "birefringence_at_long_wavelengths": 0.065, "birefringence_at_589_nm": 0.081, "abbe_number": null, "onset_of_direct_absorption_at_1_per_μm_eV": 2.98, "onset_above_band_gap_eV": 0.41, "onset_of_direct_absorption_at_10_per_μm_eV": 3.4, "direct_absorption_at_589_nm_per_μm": 0, "efficiency_of_an_ideal_solar_cell_0.5_μm_thick_by_direct_absorption_percent": 4.5}, "structure": {"cell": {"a": 4.375, "b": 6.81, "c": 12.376}, "sites": [["Cs", "2a", 0, 0, 0], ["Ra", "4j", 0.5, 0, 0.2747], ["Bi", "2c", 0.5, 0.5, 0], ["O", "2d", 0.5, 0, 0.5], ["O", "8l", 0, 0.2097, 0.3735]], "relaxed_in": "r²SCAN", "starting_structure": "a guess, made by putting other elements into a known structure and scaling its cell"}, "ground_state": {"method": "r²SCAN", "program": "dft", "energy_above_hull_meV_per_atom": 0, "magnetic_order": "none"}, "notes_on_the_results": {"notes": ["Every transition is moved up by 0.86 eV, which makes the least direct gap 2.68 eV, as in HSE06. The band gap in HSE06 is 2.57 eV, and without phonons nothing is absorbed between the two.", "The transition across r²SCAN's least direct gap, at Γ, is forbidden or nearly so: its Kane energy 2|p|²/m is under 0.01 eV. The first transition at that point whose mean Kane energy is 1 eV or more lies 0.57 eV higher.", "Some polarisation reaches 1 per μm at 2.90 eV, and at 3.23 eV all of them do, a spread of 0.33 eV. By axis, it is first reached at 3.23 eV along a, 2.99 eV along b and 2.90 eV along c.", "Up to 10 eV, the mean ε₂, smoothed by 0.1 eV, has peaks of 2.8 at 3.8 eV, 4.8 at 6.1 eV, 3.8 at 7.7 eV and 3.6 at 9.7 eV.", "The mean index rises by 0.0857 from 656 to 486 nm, for an Abbe number of 13.0, which doesn't count, since the crystal absorbs at or near those wavelengths.", "Sunlight (AM1.5G) offers 5.4 mA/cm² above the band gap of 2.57 eV, of which a film 500 nm thick on a mirror, with no reflection at its front, absorbs 2.2 by direct transitions. With only the radiative loss of a perfect absorber with that gap, a film's efficiency would be 4.5%."]}, "run_times": {"this_property": ["HSE06 single point with band energies (9 atoms, 48 k-points, bands at 3 k-points): 13 s on 16 vCPUs (AMD EPYC).", "r²SCAN single point with independent-particle optics, 2 runs (9 atoms, 96 k-points): 35 s (1 k-point for the optics, 26 empty bands) and 5.9 min (46 empty bands, k·p interpolation between the k-points) on 4 vCPUs (Intel Xeon).", "Together these used 30 vCPU-minutes."]}}